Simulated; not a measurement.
{"step": "CHCHCCHCH* → CHCHC* + C2H2*", "face": "θ-CuAl₂(001)", "about": "Part of a network of reactions for the thermal atomic layer deposition of CuAl2 on itself. The slab was cut from the crystal at rev-vdW-DF2's lattice (a = 6.044, c = 4.870 Å), and is 7.1 Å thick, with its lowest 55% of atoms held and Al outermost. In rev-vdW-DF2 it had the lowest surface energy of 29 endings of 9 low-index faces that aren't polar, each in its smallest cell, at chemical potentials midway between those of the film's equilibria with its two neighbouring solids. In rev-vdW-DF2's tests of this slab with Cl, CO and an adatom, a finer k-mesh than the energies' moved an energy of adsorption by up to 0.07 eV (5.8%), a wider cell (where the site was the same) by 0.02 eV (1.8%), and more held layers by 0.10 eV (8.0%), where the percentages are of those energies' mean size. The film is taken to be this form of the crystal, though it may grow in another, or be amorphous.", "method": "Plane-wave PAW DFT in our DFT code. rev-vdW-DF2 made the structures and vibrations, from starts that learned potentials proposed, and r²SCAN+rVV10, optB88-vdW and RPBE are single points on those structures. optB88-vdW is close kin to rev-vdW-DF2, so their agreement shows little, and RPBE has no dispersion, so it binds large fragments too weakly. A star marks what is adsorbed. Each fragment is alone in its cell on a clean face, where a film that grows is crowded and rough. Energies are electronic, with no zero-point energy unless they say so. The slab is Al64Cu24, with its lowest 48 atoms held, in a cell of 1.46 nm² by 22.5 Å, with a dipole correction. Its k-mesh is 3×3 for structures and 3×3 for energies, which are extrapolated from a Gaussian smearing of 0.2 eV. Each energy had a search for lower electronic states. rev-vdW-DF2's also tested for a magnet, and the other methods have spin only where it found one. Wavenumbers are with the slab held still, so by the reduced mass the stretch of a bond to one of its atoms is too low, by up to about half where that atom is much the lighter. Reactants and products are each at their lowest found, and apart, from runs that aren't among those timed here. Atoms count as bonded within 1.22 times the sum of their covalent radii plus 0.1 Å, and hollows of different stacking aren't told apart.", "search": "The learned potential PET-MAD began 18 scans and 40 guesses with the bonds half made, and refined the lowest, which it also tried at 24 other places. Another learned potential climbed from 32 copies of the lowest tops. DFT tried 3 of the lowest paths, and a lower one may exist. Moves between sites and conformers are taken to be faster than the step. One calculator jumped between all these structures, which is the likely cause of any warning on its trajectory's energy.", "known_errors": ["Against 15 barriers of small molecules on Ru, Rh, Ir and NiAl, derived from measurements (three are those of functionals that match molecular beams, one of them RPBE), the mean absolute error was 0.41 eV (46% of the mean size) in rev-vdW-DF2, 0.50 (55%) in r²SCAN+rVV10, 0.35 (39%) in optB88-vdW and 0.16 (18%) in RPBE. On average rev-vdW-DF2 put the 7 from the gas 0.56 eV (77%) too low, the 5 splittings on the surface 0.29 eV (31%) too low and the 3 recombinations 0.28 eV (22%) too high. In rev-vdW-DF2, 29 differences between them of over 0.2 eV (0.87 on average) were 58% off, and 86% had the right sign. So rev-vdW-DF2 missed our pass mark (0.2 eV and 25%, with differences under 50% off and 85% right in sign). RPBE met it. Trends between faces are barely tested. No measured case had a halogen, a precursor or a large ligand, or was on Mo or a silicide.", "A random 162 steps were searched again on PET-MAD alone, about three times as hard and from another seed. In rev-vdW-DF2 its top was over 0.1 eV lower (about 14% of a typical barrier) in 24, and that much higher in 11. Only 10 of the lower ones were converged saddles that lead to the products, and those were at most 0.5 eV lower.", "As a test of the program alone, VASP made r²SCAN+rVV10 single points on the same structures for 1099 steps of smaller fragments without spin. Its barriers differed from our DFT code's by a mean 0.004 eV (0.6% of their mean size), and by at most 0.03."], "outcome": "The top is a saddle that was converged on DFT's forces, with a negative curvature along its mode. DFT relaxations from its two sides gave the structures before and after it. Those could stop at 0.05 eV/Å, so either may be a shelf and no true minimum.", "top_above_the_reactants_eV": {"rev-vdW-DF2": 1.44, "r²SCAN+rVV10": 1.45, "optB88-vdW": 1.47, "RPBE": 1.64, "range": "0.20 eV, 13% of their mean size (0.03 eV without RPBE)"}, "reaction_energy_eV": {"rev-vdW-DF2": 0.69, "r²SCAN+rVV10": 0.79, "optB88-vdW": 0.58, "RPBE": 0.57, "range": "0.22 eV, 33% of their mean size (0.21 eV without RPBE)", "signs": "agree"}, "rates": {"about": "By transition-state theory, at kT/h over the highest in free energy of the top and the two sides, with no tunnelling, diffusion or count of equivalent paths. Where two fragments meet, a constant is per site, and is to be multiplied by both coverages. The adsorbate's atoms vibrate harmonically on a rigid slab, with imaginary modes and those under 50 cm⁻¹ raised to that, which understates the entropy of what is loosely bound.", "°C": [200, 300, 400], "forward": {"rev-vdW-DF2_zero_point_change_to_the_top_eV": -0.12, "rev-vdW-DF2_prefactor_over_the_top_at_300_°C_per_s": "4.0e+12", "log10_rate_constant_per_s": {"rev-vdW-DF2": [-1.5, 1.0, 2.8], "r²SCAN+rVV10": [-1.6, 0.9, 2.7], "optB88-vdW": [-1.9, 0.7, 2.5], "RPBE": [-3.6, -0.7, 1.3], "range": [2.1, 1.7, 1.5], "range_without_RPBE": [0.4, 0.3, 0.3]}}, "backward": {"rev-vdW-DF2_zero_point_change_to_the_top_eV": -0.04, "rev-vdW-DF2_prefactor_over_the_top_at_300_°C_per_s": "1.4e+12", "log10_rate_constant_per_s": {"rev-vdW-DF2": [4.6, 5.9, 6.9], "r²SCAN+rVV10": [5.6, 6.7, 7.6], "optB88-vdW": [3.0, 4.6, 5.8], "RPBE": [1.2, 3.1, 4.5], "range": [4.4, 3.6, 3.1], "range_without_RPBE": [2.6, 2.1, 1.8]}}}, "in_rev-vdW-DF2": {"apart": {"CHCHCCHCH*": "C to 2 Al (×2); C to 1 Al", "C2H2*": "C to 2 Al (×2)", "CHCHC*": "C to 3 Al; C to 1 Al"}, "along_the_path": {"before": {"eV_against_the_top_on_the_structures_mesh": -0.44, "parting_C3–C5_Å": 1.48, "bonded": "C to 2 Al (×2); C to 1 Al (×2); C to 4 Al and 1 Cu"}, "top": {"eV_against_the_top_on_the_structures_mesh": 0.0, "parting_C3–C5_Å": 2.04, "bonded": "C to 2 Al (×3); C to 2 Al and 1 Cu; C to 1 Al"}, "after": {"eV_against_the_top_on_the_structures_mesh": -0.45, "parting_C3–C5_Å": 3.01, "bonded": "C to 2 Al (×2); C to 1 Al; C to 2 Al and 1 Cu"}}, "at_the_top": {"bonds_to_the_slab_Å": {"C1–Al(s)": [1.99, 2.03], "C3–Al(s)": [2.0, 2.43], "C5–Cu(s)": [2.0], "C5–Al(s)": [2.01, 2.23], "C6–Al(s)": [2.17], "C8–Al(s)": [1.97, 2.09]}, "own_bonds_Å": {"C1–H2": 1.1, "C1–C3": 1.46, "C3–H4": 1.1, "C5–C6": 1.45, "C6–H7": 1.1, "C6–C8": 1.49, "C8–H9": 1.1}, "bader_charge_e": -4.5, "bader_charges_e": {"C1": -1.23, "H2": 0.01, "C3": -0.63, "H4": 0.03, "C5": -1.11, "C6": -0.35, "H7": 0.02, "C8": -1.25, "H9": 0.02}, "work_function_eV": {"clean": 4.06, "with_it": 3.91}, "d_band_centre_of_the_bonded_atoms_when_clean_eV": -3.8, "largest_move_of_a_slab_atom_Å": 0.57, "wavenumbers_cm-1": "337i 248 261 289 308 367 408 430 460 504 528 649 669 692 757 877 928 989 1041 1083 1131 1173 1254 2932 2940 2976 2979", "structure_Å": "C1 0.00 0.00 1.47; H2 -0.50 -0.47 2.33; C3 1.31 0.61 1.70; H4 1.68 0.62 2.73; C5 2.75 -0.58 0.88; C6 3.95 -0.85 1.65; H7 3.81 -1.24 2.67; C8 5.26 -0.17 1.39; H9 5.85 0.01 2.30; Al(s) 0.99 -1.41 0.38; Al(s) -1.15 0.78 0.04; Al(s) 1.85 1.93 0.30; Cu(s) 2.90 -0.08 -1.05; Al(s) 3.79 -2.41 0.15; Al(s) 6.58 -0.99 -0.01; Al(s) 4.72 1.26 0.15"}}, "run_times": ["a search for a fragment's poses with the learned potential PET-MAD (97 atoms): 780 s on 16 vCPUs (AMD EPYC).", "a search for a step's saddles with the learned potential PET-MAD (97 atoms): 700 s on 16 vCPUs (AMD EPYC).", "rev-vdW-DF2 search for a saddle and its ends in our DFT code, with the learned potential PET-MAD choosing the steps, 2 runs (97 atoms): 951 to 1,419 s each on 16 vCPUs (Intel Xeon).", "rev-vdW-DF2 relaxation of a slab in our DFT code (88 atoms): 45 s on 16 vCPUs (AMD EPYC).", "rev-vdW-DF2 single point on a slab in our DFT code, with a search for lower electronic states, 3 runs (88 to 97 atoms): 23 to 221 s each on 16 vCPUs (AMD EPYC).", "r²SCAN+rVV10 single point on a slab in our DFT code, with a search for lower electronic states, 2 runs (88 to 97 atoms): 96 to 118 s each on 16 vCPUs (AMD EPYC).", "optB88-vdW single point on a slab in our DFT code, with a search for lower electronic states, 2 runs (88 to 97 atoms): 29 to 43 s each on 16 vCPUs (AMD EPYC).", "RPBE single point on a slab in our DFT code, with a search for lower electronic states, 2 runs (88 to 97 atoms): 28 to 30 s each on 16 vCPUs (AMD EPYC).", "searches for saddles and their ends with a learned potential, and not DFT (97 atoms): 23 s on one shared H100.", "rev-vdW-DF2 force constants of an adsorbate by finite differences in our DFT code, 2 runs (97 atoms): 543 to 587 s each on 16 vCPUs (AMD EPYC)."]}